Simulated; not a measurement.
{"property": "adsorption energy", "adsorbate": "N2", "adsorbate_name": "nitrogen", "adsorbate_formula": "N2", "surface": "bare θ-TaN(0001), ending in Ta", "series": ["Adsorption of light diatomic gases on bare θ-TaN(0001), ending in Ta, changing the molecule"], "definition": "The energy of the slab with one adsorbate, less those of the relaxed clean slab and the free adsorbate, so that a negative one means binding. It has no zero-point, thermal or spin–orbit term.", "method": "Plane-wave PAW DFT, with a dipole correction and Gaussian smearing of 0.2 eV, extrapolated to none. r²SCAN+rVV10 relaxed the slabs at a cutoff of 570 eV with a shifted 2×2 mesh, and their energies are single points with a shifted 3×3 mesh. rev-vdW-DF2, vdW-DF2 and RPBE each relaxed the lowest structure and its references again, with no search of its own (so a looser form may be lower in it) and with the slab scaled to its own lattice, at 510 eV (570 for vdW-DF2). The free adsorbate is in a box, at Γ with 0.01 eV of smearing. The DFT code's cutoffs are the middle of a smooth edge, and its single points have its search for lower electronic states. The slab's runs have no spin.", "slab": "The slab was cut from the bulk crystal, with 7 atomic layers, and Ta outermost on both sides. The lowest 3 are held at the bulk's places. Its cell has 48 Ta and 36 N, and one adsorbate on one side, which is 1.12 per nm².", "search": "The learned potential PET-MAD with D3 and another learned potential proposed poses from 208 starts and 24 further moves. DFT took a few steps in 4 trials, and went on to relax 1. The search was for the whole molecule, and didn't look for its reactions, whose products may lie much lower. Starts were put in contact, so a barrier may lie between the gas and a structure here.", "known_errors": "Against 5 measured energies of small molecules on RuO₂, IrO₂ and TiN, r²SCAN+rVV10 failed our check. It missed them by 0.47 eV on average (41% of their mean), mostly binding too strongly. The other methods' errors in the energies were 31% in rev-vdW-DF2, 17% in vdW-DF2 and 36% in RPBE. Against the RPA on its own structures, on Cu, Ru, Mo and TiN, r²SCAN+rVV10 bound molecules more strongly by 0.42 eV on average (44%, in 38 cases), and atoms and radicals by 0.45 eV (12%, in 17). rev-vdW-DF2 did so by 21% and 13%. In 70 random cases, two searches that were at least as thorough as this one differed by over 0.05 eV in five (by up to 1.2 eV, or about 50%), and in a sixth only one of them found a minimum with the molecule whole. So a lower structure is missed in a few per cent or more. In 25 cases, 1.3 to 2 times the area moved the energy by 0.02 eV on average (1%), and 0.19 at most. On ten metallic faces two more held layers moved CO's and O's energies by 0.06 eV on average (2%), and by 0.13 at most.", "notes": ["θ-TaN has the structure of WC, and isn't the usual hexagonal phase, ε. Barrier films are mostly cubic or amorphous.", "The energies here count from a higher, metastable form."], "adsorption_energy_eV": {"r²SCAN+rVV10": -3.13, "rev-vdW-DF2": -2.73, "vdW-DF2": -1.89, "RPBE": -1.98}, "agreement": "The 4 functionals agree on the sign. They span 1.24 eV, or 40% of r²SCAN+rVV10's value.", "log10_of_the_desorption_rate_per_s": {"about": "Only an estimate, which takes the binding energy for the barrier. Its prefactor of 1e15 per second is assumed, and could be off by two or three powers of ten. Each 0.1 eV of error in the energy is about another, and r²SCAN+rVV10 mostly binds too strongly, so the true rate is probably higher, and may lie outside the range. A reaction may come first.", "150 °C": {"r²SCAN+rVV10": -22, "range_over_the_functionals": [-22, -8]}, "300 °C": {"r²SCAN+rVV10": -13, "range_over_the_functionals": [-13, -2]}}, "in_r²SCAN+rVV10": {"geometry": {"about": "A bond here is a distance within 0.4 Å of the sum of two covalent radii, or 0.3 Å with H.", "binding": "2 of its N are each bonded to 3 Ta of the surface.", "bonds_to_the_surface": {"adsorbate N to surface Ta (which had 3 N among its neighbours)": {"ang": [2.09, 2.15, 2.15, 2.16, 2.17, 2.2], "bond_index_ICOBI": [0.71, 0.43, 0.43, 0.48, 0.48, 0.55]}}, "height_of_its_lowest_N_over_the_outermost_Ta_ang": 1.23, "its_most_changed_bonds_free_and_adsorbed_ang": {"N–N": [[1.092, 1.377]]}, "largest_move_in_the_slab_but_for_H_ang": {"Ta": 0.11}, "shortest_distance_to_its_periodic_images_ang": 8.78}, "parts_of_the_energy_eV": {"straining_the_slab": 0.32, "straining_the_adsorbate": 3.29, "joining_the_two_in_those_shapes": -6.74}, "rVV10's_term_within_the_whole_eV": -0.22, "bader_charges_e": {"net_on_the_adsorbate's_atoms": -1.9, "at_its_closest_bonds_before_and_after": {"adsorbate N": [0.0, -1.01], "surface Ta (which had 3 N among its neighbours)": [0.79, 1.12]}}, "dipole_of_the_free_adsorbate_debye": 0.0, "work_function_clean_and_covered_eV": [5.23, 5.12], "d_band_centre_of_the_clean_site_from_the_fermi_level_eV": {"Ta": 1.42}, "vibrations": {"about": "Harmonic and unscaled. The slab is fixed. Modes against the surface are rough, and those under 100 cm⁻¹ aren't listed.", "free_per_cm": [2430], "adsorbed_per_cm": [1011, 488, 445, 426, 412, 255], "change_of_zero_point_energy_on_adsorption_eV": 0.04}, "structure": {"about": "In Å, from the slab's nearest atom, with z along the outward normal.", "cell_ang": [[10.15, 0.0, 0.0], [-5.075, 8.79, 0.0], [0.0, 0.0, 26.0]], "adsorbate": ["N -1.56 2.70 1.25", "N -0.87 1.51 1.16"], "nearest_atoms_of_the_slab": ["Ta 0.00 0.00 0.00", "Ta -2.61 1.37 -0.10", "Ta 0.11 2.94 -0.10", "Ta -2.46 4.26 -0.02", "N -1.66 2.87 -1.55", "N -1.67 -0.05 -1.54", "N 0.88 1.42 -1.55", "Ta -2.53 -1.55 -0.09", "Ta 2.61 1.41 -0.09", "Ta 0.04 5.82 -0.10", "Ta -5.06 2.88 -0.09"]}}, "as_the_other_functionals_relaxed_it": {"rev-vdW-DF2": {"lattice_longer_by_percent": 0.3, "bond_from_its_N_to_Ta_ang": 2.13}, "vdW-DF2": {"lattice_longer_by_percent": 2.7, "bond_from_its_N_to_Ta_ang": 2.12}, "RPBE": {"lattice_longer_by_percent": 1.2, "bond_from_its_N_to_Ta_ang": 2.13}}, "orbital_levels_from_the_vacuum_eV": {"about": "An empty level within 1.2 eV of the vacuum is left out.", "r²SCAN+rVV10": {"free_adsorbate": {"highest_filled": -10.7, "lowest_empty": -1.54}}}, "runs_below": "They are those on the slab with its adsorbate, and any that ran out of memory. The references' had like inputs, and are left out with their warnings. The first steps were stopped after six on purpose, which the DFT code can call a failure.", "run_times": ["relaxations with a learned potential, and not DFT (86 atoms): 14 s on one shared H100.", "search for poses with the learned potential PET-MAD-S 1.6.0 and D3 (86 atoms): 419 s on 16 vCPUs (Intel Xeon).", "r²SCAN+rVV10 first steps from several poses in the DFT code (86 atoms): 1,539 s on 8 vCPUs (Intel Xeon).", "r²SCAN+rVV10 forces at displaced structures, for vibrations, in the DFT code (86 atoms): 2,264 s on 8 vCPUs (Intel Xeon).", "run in the DFT code that needed more memory, 2 runs: 405 to 720 s each on 8 vCPUs (AMD EPYC, Intel Xeon).", "r²SCAN+rVV10 single point (86 atoms): 1,401 s on 16 vCPUs (Intel Xeon).", "rev-vdW-DF2 relaxation (86 atoms): 284 s on 8 vCPUs (Intel Xeon).", "rev-vdW-DF2 single point (86 atoms): 114 s on 8 vCPUs (AMD EPYC).", "vdW-DF2 relaxation (86 atoms): 154 s on 8 vCPUs (AMD EPYC).", "vdW-DF2 single point (86 atoms): 268 s on 8 vCPUs (Intel Xeon).", "RPBE relaxation (86 atoms): 216 s on 8 vCPUs (Intel Xeon).", "RPBE single point (86 atoms): 117 s on 8 vCPUs (AMD EPYC)."]}